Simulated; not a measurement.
{"series": "Monolayers with Co on the site of a cation beside O on the site of an anion", "what_changes": "the host", "about": "These values are gathered from the members' own records, and the series may have further members that aren't given here. A pair of members is compared in the methods that have both. The methods disagree on it if two put it in opposite orders, each by more than any stated margin, and it's otherwise too close to tell if one is within that margin. Signs are counted likewise. A percentage is null where the mean size is within the margin. Agreement between methods doesn't show that they're right.", "quantities": [{"quantity": "the neutral defect's formation energy, with every element from its own phase, in eV", "methods_and_checks": ["Plane-wave DFT, of single defects or pairs in free-standing monolayers, in cells of 72 to 252 sites at Γ, with no spin–orbit coupling. Each charge's lowest shape and spin was searched for, and charged cells are corrected to a lone defect. HSE06, r²SCAN+rVV10 and rev-vdW-DF2 are relaxed on their own lattices. The screened hybrid, whose exact exchange follows the sheet's screening, is a single point on HSE06's structure. X_Y is X on a site of Y, v a vacancy, ad an adatom and i an interstitial. The levels missed their lab check, by about 15% of the gap against 12 that were measured on substrates, and ordered those no better than chance. HSE06's type of doping was right in 24 of 26 cases. No formation energy was checked against a measurement."], "members": [{"member": "Co_Mo–O_S in MoS₂", "note": "Its reservoir is a metal that HSE06 suits poorly. At the charge 0, r²SCAN+rVV10 has another shape or spin than HSE06, and rev-vdW-DF2 starts from that. ", "HSE06": 3.22, "r²SCAN+rVV10": 2.61, "rev-vdW-DF2": 2.33}, {"member": "Co_W–O_Se in WSe₂", "note": "Its reservoir is a metal that HSE06 suits poorly. At the charge 0, r²SCAN+rVV10 has another shape or spin than HSE06, and rev-vdW-DF2 starts from that.", "HSE06": 1.68, "r²SCAN+rVV10": 1.14, "rev-vdW-DF2": 0.84}, {"member": "Co_Mo–O_Se in MoSe₂", "note": "Its reservoir is a metal that HSE06 suits poorly. At the charge 0, r²SCAN+rVV10 has another shape or spin than HSE06, and rev-vdW-DF2 starts from that.", "HSE06": 2.39, "r²SCAN+rVV10": 1.85, "rev-vdW-DF2": 1.47}, {"member": "Co_Mo–O_Te in MoTe₂", "note": "Its reservoir is a metal that HSE06 suits poorly.", "HSE06": 0.87, "r²SCAN+rVV10": 0.43, "rev-vdW-DF2": 0.05}, {"member": "Co_Hf–O_S in HfS₂", "note": "Its reservoir is a metal that HSE06 suits poorly. At the charge 0, r²SCAN+rVV10 has another shape or spin than HSE06, and rev-vdW-DF2 starts from that.", "HSE06": 3.15, "r²SCAN+rVV10": 3.59, "rev-vdW-DF2": 2.99}, {"member": "Co_Pt–O_Se in PtSe₂", "note": "Its reservoir is a metal that HSE06 suits poorly.", "HSE06": 1.52, "r²SCAN+rVV10": 0.94, "rev-vdW-DF2": 0.75}], "agreement": {"margin": 0.1, "all methods": {"on_each_member's_sign": {"agree": 5, "disagree": 0, "too_close_to_tell": 1}, "on_each_pair's_order": {"agree": 13, "disagree": 0, "too_close_to_tell": 2}}, "r²SCAN+rVV10 against HSE06": {"on_each_member's_sign": {"agree": 6, "disagree": 0}, "on_each_pair's_order": {"agree": 14, "disagree": 0, "too_close_to_tell": 1}, "mean_difference": -0.378, "mean_absolute_difference_as_percent_of_the_mean_size": 24.6, "mean_absolute_difference_in_changes_between_members_as_percent_of_their_mean_size": 32.7}, "rev-vdW-DF2 against HSE06": {"on_each_member's_sign": {"agree": 5, "disagree": 0, "too_close_to_tell": 1}, "on_each_pair's_order": {"agree": 13, "disagree": 0, "too_close_to_tell": 2}, "mean_difference": -0.733, "mean_absolute_difference_as_percent_of_the_mean_size": 34.3, "mean_absolute_difference_in_changes_between_members_as_percent_of_their_mean_size": 24.1}}}, {"quantity": "the (+1/0) level, in eV above the middle of each method's own gap", "methods_and_checks": ["Plane-wave DFT, of single defects or pairs in free-standing monolayers, in cells of 72 to 252 sites at Γ, with no spin–orbit coupling. Each charge's lowest shape and spin was searched for, and charged cells are corrected to a lone defect. HSE06, r²SCAN+rVV10 and rev-vdW-DF2 are relaxed on their own lattices. The screened hybrid, whose exact exchange follows the sheet's screening, is a single point on HSE06's structure. X_Y is X on a site of Y, v a vacancy, ad an adatom and i an interstitial. The levels missed their lab check, by about 15% of the gap against 12 that were measured on substrates, and ordered those no better than chance. HSE06's type of doping was right in 24 of 26 cases. No formation energy was checked against a measurement."], "members": [{"member": "Co_Mo–O_S in MoS₂", "note": "HSE06's gap is 2.22 eV. At the charge +1, r²SCAN+rVV10 has another shape or spin than HSE06, and rev-vdW-DF2 starts from that. At the charge 0, r²SCAN+rVV10 has another shape or spin than HSE06, and rev-vdW-DF2 starts from that. ", "HSE06": -0.79, "r²SCAN+rVV10": -0.6, "rev-vdW-DF2": -0.53}, {"member": "Co_W–O_Se in WSe₂", "note": "HSE06's gap is 2.08 eV. At the charge +1, r²SCAN+rVV10 has another shape or spin than HSE06, and rev-vdW-DF2 starts from that. At the charge 0, r²SCAN+rVV10 has another shape or spin than HSE06, and rev-vdW-DF2 starts from that.", "HSE06": -0.86, "screened hybrid": -0.86, "r²SCAN+rVV10": -0.67, "rev-vdW-DF2": -0.61}, {"member": "Co_Mo–O_Se in MoSe₂", "note": "HSE06's gap is 1.98 eV. At the charge +1, r²SCAN+rVV10 has another shape or spin than HSE06, and rev-vdW-DF2 starts from that. At the charge 0, r²SCAN+rVV10 has another shape or spin than HSE06, and rev-vdW-DF2 starts from that.", "HSE06": -0.73, "screened hybrid": -0.63, "r²SCAN+rVV10": -0.58, "rev-vdW-DF2": -0.51}, {"member": "Co_Mo–O_Te in MoTe₂", "note": "HSE06's gap is 1.57 eV. At the charge +1, r²SCAN+rVV10 has another shape or spin than HSE06, and rev-vdW-DF2 starts from that.", "HSE06": -0.58, "screened hybrid": -0.43, "r²SCAN+rVV10": -0.52, "rev-vdW-DF2": -0.43}, {"member": "Co_Hf–O_S in HfS₂", "note": "HSE06's gap is 2.18 eV. At the charge 0, r²SCAN+rVV10 has another shape or spin than HSE06, and rev-vdW-DF2 starts from that.", "HSE06": -0.95, "screened hybrid": -0.86, "r²SCAN+rVV10": -0.86, "rev-vdW-DF2": -1.0}, {"member": "Co_Pt–O_Se in PtSe₂", "note": "HSE06's gap is 1.98 eV.", "HSE06": -1.2, "screened hybrid": -1.09, "r²SCAN+rVV10": -1.02, "rev-vdW-DF2": -0.85}]}, {"quantity": "the (0/-1) level, in eV above the middle of each method's own gap", "methods_and_checks": ["Plane-wave DFT, of single defects or pairs in free-standing monolayers, in cells of 72 to 252 sites at Γ, with no spin–orbit coupling. Each charge's lowest shape and spin was searched for, and charged cells are corrected to a lone defect. HSE06, r²SCAN+rVV10 and rev-vdW-DF2 are relaxed on their own lattices. The screened hybrid, whose exact exchange follows the sheet's screening, is a single point on HSE06's structure. X_Y is X on a site of Y, v a vacancy, ad an adatom and i an interstitial. The levels missed their lab check, by about 15% of the gap against 12 that were measured on substrates, and ordered those no better than chance. HSE06's type of doping was right in 24 of 26 cases. No formation energy was checked against a measurement."], "members": [{"member": "Co_Mo–O_S in MoS₂", "note": "HSE06's gap is 2.22 eV. At the charge 0, r²SCAN+rVV10 has another shape or spin than HSE06, and rev-vdW-DF2 starts from that. At the charge -1, r²SCAN+rVV10 has another shape or spin than HSE06, and rev-vdW-DF2 starts from that. ", "HSE06": 0.25, "screened hybrid": 0.32, "r²SCAN+rVV10": 0.42}, {"member": "Co_W–O_Se in WSe₂", "note": "HSE06's gap is 2.08 eV. At the charge 0, r²SCAN+rVV10 has another shape or spin than HSE06, and rev-vdW-DF2 starts from that. At the charge -1, r²SCAN+rVV10 has another shape or spin than HSE06, and rev-vdW-DF2 starts from that.", "HSE06": 0.13, "screened hybrid": 0.2, "r²SCAN+rVV10": 0.31}, {"member": "Co_Mo–O_Se in MoSe₂", "note": "HSE06's gap is 1.98 eV. At the charge 0, r²SCAN+rVV10 has another shape or spin than HSE06, and rev-vdW-DF2 starts from that. At the charge -1, r²SCAN+rVV10 has another shape or spin than HSE06, and rev-vdW-DF2 starts from that.", "HSE06": 0.16, "screened hybrid": 0.24, "r²SCAN+rVV10": 0.33, "rev-vdW-DF2": 0.39}, {"member": "Co_Mo–O_Te in MoTe₂", "note": "HSE06's gap is 1.57 eV. At the charge -1, r²SCAN+rVV10 has another shape or spin than HSE06, and rev-vdW-DF2 starts from that.", "HSE06": -0.03, "screened hybrid": 0.11, "r²SCAN+rVV10": 0.26}, {"member": "Co_Hf–O_S in HfS₂", "note": "HSE06's gap is 2.18 eV. At the charge 0, r²SCAN+rVV10 has another shape or spin than HSE06, and rev-vdW-DF2 starts from that.", "HSE06": -0.31, "screened hybrid": -0.53, "r²SCAN+rVV10": -0.52, "rev-vdW-DF2": -0.11}, {"member": "Co_Pt–O_Se in PtSe₂", "note": "HSE06's gap is 1.98 eV. At the charge -1, r²SCAN+rVV10 has another shape or spin than HSE06, and rev-vdW-DF2 starts from that.", "HSE06": 0.11, "screened hybrid": 0.34, "r²SCAN+rVV10": 0.18, "rev-vdW-DF2": 0.21}]}]}